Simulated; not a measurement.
{"formula": "LaInO3", "space_group": "Pnma", "property": "point defect", "of": {"defect": "Zr on La's site"}, "method": {"name": "HSE06 supercell at one k-point, with the atoms held where r²SCAN left them after a search in PBEsol, and corrected for its size", "program": "VASP 6.6.1, with our DFT code for the band gap and the permittivities, and pydefect 0.10.1 for the correction", "known_error": "Twenty donors' levels were 0.13 eV from measured ones on average, but the eight deeper than 0.1 eV were 0.3 off and the worst 1.2."}, "notes": ["Charges from +1 to −1 were calculated, in a supercell of 80 atoms whose images lie 11.5 Å apart. There, at one mean-value k-point, away from Γ, VASP relaxed nine defect structures with PBEsol, and then, with r²SCAN, the best at each charge that the defect held. A relaxation stops, often at its first step in the second functional, once it is predicted to gain under 4 meV more in the first or 8 meV in the second, and that gain is counted. One that runs out of steps may have up to 50 meV left. The size correction (after Kumagai and Oba) uses a static permittivity of 22 to 28 by axis.", "The remaining notes are on the crystal's structure and ground state.", "The gap in r²SCAN is typically 20 to 30% too narrow, by our tests."], "caution": "Some of these results are doubtful; see the notes after them.", "values": {"host_band_gap_eV": 4.3, "stable_charges": [1, -1], "further_charges_may_be_stable": true, "transition_levels": [{"charges": "+1/-1", "above_valence_band_eV": 4.24, "below_conduction_band_eV": 0.07}]}, "structure": {"cell": {"a": 5.95, "b": 8.251, "c": 5.735}, "sites": [["La", "4c", 0.0533, 0.25, 0.4845], ["In", "4a", 0, 0, 0], ["O", "4c", 0.4552, 0.25, 0.6129], ["O", "8d", 0.1983, 0.5597, 0.696]], "relaxed_in": "r²SCAN", "starting_structure": "a measured one from the Crystallography Open Database"}, "ground_state": {"method": "r²SCAN", "program": "our DFT code", "energy_above_hull_meV_per_atom": 0, "magnetic_order": "none"}, "notes_on_the_results": {"notes": ["VASP then ran HSE06 on two of the defect's structures and on the perfect cell, with the atoms held. Those are the states that were stable in r²SCAN or might become so, and the hybrid hasn't tested any other charge. The valence-band top is the perfect cell's highest level, moved by r²SCAN's step from its k-point to the true top, and the gap of 4.3 eV is HSE06's by our DFT code.", "As the Fermi level rises through the gap, the defect's charge goes from +1 to −1. (+1/−1) lies 4.24 eV above the valence-band top and 0.07 eV below the conduction-band bottom. It takes more than one electron at once, but there the charge 0 lies 0.06 eV higher by a hydrogen-like estimate, so near that a negative U isn't shown.", "Counting from the valence-band top, the study from r²SCAN's energies, in the same gap, has (+1/−1) at 4.24 eV.", "At a charge of +1, it has 6 O at 2.12 to 2.28 Å, where La had 6 O at 2.38 to 2.72 Å. At a charge of −1, it has 6 O at 1.93 to 2.30 Å, where La had 6 O at 2.38 to 2.72 Å (of which 1 O is now 3.63 Å away), and lies 0.5 Å off the site, and one O atom has moved 1.5 Å towards the defect's site.", "Where Zr has a partly filled d or f shell, its levels are less sure, since its structures and spins are r²SCAN's, and a hybrid too can misplace such a shell. At a charge of −1 the extra electrons spread widely from each of the search's usual starting structures that settled in PBEsol, whose conduction band lies too low. So four distorted starting structures were relaxed again at a k-point where that band lies 0.55 eV higher. The lowest structure that kept those electrons localised was relaxed in r²SCAN at the usual k-point, and kept them there too.", "Places off the site weren't searched at a charge of +1, and so small an ion may lie lower at one. Only the nearest neighbours are listed, so longer bonds may be left out.", "The level (+1/−1) lies so near the conduction-band bottom that the charge −1 may not be stable. HSE06 often makes so wide a gap too narrow, by a few tenths of an eV or, in the widest, by over 2 eV, so levels may lie further from one edge or both than is given, and one just inside the true gap may be missed.", "The remaining notes are on the crystal's structure and ground state.", "Only estimates put some other structures of this formula higher, so one may still be lower. They rest partly on a stored DFT result in our DFT code's r²SCAN, and partly on structures that a learned potential relaxed, and DFT didn't."]}, "run_times": {"this_property": ["Our DFT code, r²SCAN single point (20 atoms, 36 k-points): 11 s on 4 vCPUs (Intel Xeon 6975P-C).", "Our DFT code, HSE06 single point with band energies (20 atoms, 24 k-points, bands at 2 k-points): 52 s on 16 vCPUs (AMD EPYC).", "Our DFT code, r²SCAN single point with band energies (20 atoms, 64 k-points, bands at 4 k-points): 9 s on 4 vCPUs (AMD EPYC 9R45).", "Our DFT code, r²SCAN DFPT Γ-point phonons, permittivity and Born charges with their ground state (20 atoms, 36 k-points, further k-points of its own for the field's response): 1.9 min on 4 vCPUs (AMD EPYC 9R45).", "pydefect, finite-size charge corrections, 16 runs: 2 to 3 s each on 4 vCPUs, summing to 38 s.", "Its runs, timed or not, include those on the perfect crystal, and the semilocal search for the defect's structures."]}}